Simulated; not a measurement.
{"formula": "Ge", "crystal": "Ge", "space_group": "Fd-3m", "property": "how much a point defect lowers the lattice thermal conductivity", "of": {"defect": "Na between the atoms", "charge": 1, "unpaired_electrons": 0, "masses_amu": {"Na": 23.0}, "1e20_per_cm3_as_percent_of_the_atoms": 0.23}, "series": ["Defects between the atoms in Ge, at a charge of +1, as scatterers of heat", "Na between the atoms in Ge, at each charge, as a scatterer of heat", "Na between the atoms in different crystals, at a charge of +1, as a scatterer of heat"], "method": {"programs": "VASP 6.6.1 for the forces, phono3py 4.13 for three-phonon scattering and the Boltzmann equation, FourPhonon 1.3 for four-phonon scattering, and our own scripts for the sum over the three lowest branches, isotope scattering (by Tamura's formula), relaxations, force constants and T-matrix", "steps": ["The defect's spin and starting structure were taken from a separate search of ours in VASP, among several structures. By that search's energies in r²SCAN, set against HSE06's band edges, this is its stable charge for Fermi levels from 0 to 0.76 eV above the valence-band top, in a gap of 0.76 eV.", "It was relaxed in r²SCAN in supercells of 64 and 216 sites, and from r²SCAN's structure in HSE06 and in PBEsol in 64, each at that method's own lattice constants, in a uniform background charge. Since one k-point can distort a defect in the small supercell, r²SCAN relaxed it there with 4 symmetric ones, and the force that one alone then leaves was taken out of the other two methods' relaxations. Its distances and stretching constants are given for the large supercell in r²SCAN, and for the small one in the other two.", "In each of those, force constants were calculated for the guest and its first neighbours, and for any far-moved or spin-bearing atoms and their neighbours, by moves of ±0.02 Å, with symmetry used for equivalent atoms. HSE06 and PBEsol take the change from the small supercell to the large one from r²SCAN. Further out, to about 11 Å, the change in the force constants comes from the defect's strain and the pure crystal's third-order constants.", "Each phonon's rate of scattering is the T-matrix's, which holds to all orders for one defect in an endless crystal (after Mingo and others, 2010). It's averaged over the defect's orientations, multiplied by the concentration, and added to the phonon's other rates. A rate that is given for a frequency is a weighted mean over the phonons within about 12% of it, each scaled to it as the fourth power (or within about 20% and as the square, for the pure crystal's). So near a sharp resonance it can be far from the rate at that very frequency. Mass and bonds interfere, so their separate parts don't add up to the whole. A resonance here is a frequency at which one scattering channel's phase shift rises through an odd multiple of π/2, where that channel scatters as strongly as it can. It may be sharp or very broad, and is counted only if the shift goes on by at least 0.1π before it falls back. The shifts are found with the crystal's spectrum smoothed over about 0.2% of its highest frequency, so a resonance that needs a sharper feature of that spectrum, such as a flat band's edge, isn't counted. In 200 tests on coarser grids of frequencies and wavevectors, 96% gave the same result within 3%. In the others the lowest resonance moved by up to 60%, or was found on only one grid.", "The pure crystal was relaxed in each method, at 0 K and with no thermal expansion. HSE06's was relaxed in r²SCAN with the hybrid's change in the forces and stress added, as found in a supercell of 64 atoms.", "Its harmonic force constants come from moving each atom by ±0.02 Å, in r²SCAN in a supercell of 216 atoms. HSE06's and PBEsol's are those, plus the method's own difference from r²SCAN in 64 atoms. Each supercell has one k-point, away from Γ, and a cutoff of 420 eV. The host's Ge has its d shell in the PAW core.", "Its third- and fourth-order constants were fitted to the forces in small, randomly shaken supercells, in r²SCAN and in PBEsol. HSE06 has no fit of its own. It takes r²SCAN's, with the third order multiplied by 1.01, the ratio of the two methods' cubic forces in one shaken supercell.", "The conductivity is the lattice's alone, with three-phonon, four-phonon and natural isotope scattering, and is a mean over directions unless one is named. Relaxation times were summed over a mesh of 29,791 wavevectors, except in the three lowest branches, which our own script summed over 6,000 distinct ones that crowd towards Γ. There the three- and four-phonon rates are interpolated, with the three-phonon ones near Γ calculated on meshes two and four times as fine. For longer waves than were calculated, both are taken to fall as the square of the frequency. What the full solution of the Boltzmann equation adds to the relaxation times' result was taken from a mesh of 9,261 wavevectors, and the tunnelling between branches was added."], "known_error": "This method missed our pass mark against measurements at 300 K. For 11 impurities that give few free carriers, r²SCAN's added thermal resistivity is typically off by a factor of 1.6, either way, where the mark was 1.5. The worst three are off by 2.5 to 3, and the conductivity itself typically by 22%. Of 21 pairs of their samples that differ clearly, 15 are in the right order. A twelfth impurity gave no result. No interstitial is in that check. It's much worse for dopants that give free carriers. For five in Si, 3C-SiC and GaN, the measured added resistivity is typically four times r²SCAN's, and can be far more, probably because the carriers' own scattering is left out. So these values aren't those of a crystal with that many free carriers. The change in the force constants is cut off beyond the nearest atoms, in every method alike. Against r²SCAN's own forces for a frozen sound wave, on ten dopants, that put the bonds' part of the scattering off by about 10% in the middle of the acoustic band, and by a typical factor of 1.5 (2.7 at worst) at the lowest frequencies tested, either way. Against published calculations of 12 defects, r²SCAN's added resistivity is within 40% for nine. For three shallow dopants it's about two to four times smaller than theirs, which we haven't explained."}, "results": {"r²SCAN": {"mean_conductivity_at_300_K_without_free_carriers_W_per_m_K": {"pure": 57.9, "1e17 per cm³": 57.9, "1e18 per cm³": 57.7, "1e19 per cm³": 55.6, "1e20 per cm³": 44.6, "1e21 per cm³": 26.0}, "defects_per_cm3_that_lower_it_by": {"a tenth": 2.9e+19, "half": 6.8e+20}, "with_1e20_defects_per_cm3": {"fall_at_300_K_percent": 23, "added_thermal_resistivity_at_300_K_m_K_per_kW": 5.1, "conductivity_at_300_K_with_part_of_the_scattering_W_per_m_K": {"the change of the bonds alone, as if the guest had no mass": 45.4}, "other_conductivities_W_per_m_K": {"at 200 K": {"pure": 90.7, "with_defects": 66.2}, "at 400 K": {"pure": 42.4, "with_defects": 34.1}, "at 600 K": {"pure": 27.0, "with_defects": 23.0}, "with boundaries that limit free paths to 20 nm, at 300 K": {"pure": 8.64, "with_defects": 6.71}, "with boundaries that limit free paths to 100 nm, at 300 K": {"pure": 19.9, "with_defects": 13.9}, "with boundaries that limit free paths to 1000 nm, at 300 K": {"pure": 37.5, "with_defects": 26.4}}, "below_which_half_of_the_heat_is_carried_by_relaxation_times_at_300_K": {"frequency_THz": {"pure": 1.7}, "free_path_nm": {"pure": 270}}, "mean_scattering_rates_of_phonons_at_300_K_per_ns": {"0.5 THz": {"by_the_defects": 0.0068, "by_their_bonds_alone": 0.0056, "in_the_pure_crystal": 0.72}, "1 THz": {"by_the_defects": 0.13, "by_their_bonds_alone": 0.11, "in_the_pure_crystal": 3.2}, "1.5 THz": {"by_the_defects": 0.99, "by_their_bonds_alone": 0.8, "in_the_pure_crystal": 8.7}, "2 THz": {"by_the_defects": 14, "by_their_bonds_alone": 14, "in_the_pure_crystal": 21}, "3 THz": {"by_the_defects": 63, "by_their_bonds_alone": 65, "in_the_pure_crystal": 58}, "4 THz": {"by_the_defects": 36, "by_their_bonds_alone": 36, "in_the_pure_crystal": 55}}}, "lowest_resonance": {"frequency_THz": 3.8}, "the_guest's_neighbours": [{"to": "4 Ge", "distance_Å": 2.61, "stretching_constant_eV_per_Å2": 3.8}, {"to": "6 Ge", "distance_Å": 2.89, "stretching_constant_eV_per_Å2": 1.6}], "principal_stiffnesses_against_moving_that_atom_alone_eV_per_Å2": {"Na": [6.5, 6.5, 6.5]}}, "HSE06": {"mean_conductivity_at_300_K_without_free_carriers_W_per_m_K": {"pure": 63.6, "1e17 per cm³": 63.6, "1e18 per cm³": 63.3, "1e19 per cm³": 61.0, "1e20 per cm³": 49.0, "1e21 per cm³": 28.7}, "defects_per_cm3_that_lower_it_by": {"a tenth": 2.9e+19, "half": 6.9e+20}, "with_1e20_defects_per_cm3": {"fall_at_300_K_percent": 23, "added_thermal_resistivity_at_300_K_m_K_per_kW": 4.7, "conductivity_at_300_K_with_part_of_the_scattering_W_per_m_K": {"the change of the bonds alone, as if the guest had no mass": 49.9}, "other_conductivities_W_per_m_K": {"at 200 K": {"pure": 99.6, "with_defects": 72.9}, "at 400 K": {"pure": 46.5, "with_defects": 37.3}, "at 600 K": {"pure": 29.7, "with_defects": 25.3}, "with boundaries that limit free paths to 20 nm, at 300 K": {"pure": 8.86, "with_defects": 6.84}, "with boundaries that limit free paths to 100 nm, at 300 K": {"pure": 20.7, "with_defects": 14.3}, "with boundaries that limit free paths to 1000 nm, at 300 K": {"pure": 39.8, "with_defects": 27.7}}, "below_which_half_of_the_heat_is_carried_by_relaxation_times_at_300_K": {"frequency_THz": {"pure": 1.7}, "free_path_nm": {"pure": 320}}, "mean_scattering_rates_of_phonons_at_300_K_per_ns": {"0.5 THz": {"by_the_defects": 0.0062, "by_their_bonds_alone": 0.0051, "in_the_pure_crystal": 0.64}, "1 THz": {"by_the_defects": 0.12, "by_their_bonds_alone": 0.099, "in_the_pure_crystal": 2.8}, "1.5 THz": {"by_the_defects": 0.89, "by_their_bonds_alone": 0.72, "in_the_pure_crystal": 8.0}, "2 THz": {"by_the_defects": 13, "by_their_bonds_alone": 13, "in_the_pure_crystal": 18}, "3 THz": {"by_the_defects": 65, "by_their_bonds_alone": 67, "in_the_pure_crystal": 58}, "4 THz": {"by_the_defects": 46, "by_their_bonds_alone": 48, "in_the_pure_crystal": 53}}}, "lowest_resonance": {"frequency_THz": 3.8}, "the_guest's_neighbours": [{"to": "4 Ge", "distance_Å": 2.6, "stretching_constant_eV_per_Å2": 3.8}, {"to": "6 Ge", "distance_Å": 2.89, "stretching_constant_eV_per_Å2": 1.7}], "principal_stiffnesses_against_moving_that_atom_alone_eV_per_Å2": {"Na": [6.5, 6.5, 6.5]}}, "PBEsol": {"mean_conductivity_at_300_K_without_free_carriers_W_per_m_K": {"pure": 48.4, "1e17 per cm³": 48.4, "1e18 per cm³": 48.3, "1e19 per cm³": 46.8, "1e20 per cm³": 38.5, "1e21 per cm³": 23.2}, "defects_per_cm3_that_lower_it_by": {"a tenth": 3.5e+19, "half": 8.5e+20}, "with_1e20_defects_per_cm3": {"fall_at_300_K_percent": 21, "added_thermal_resistivity_at_300_K_m_K_per_kW": 5.3, "conductivity_at_300_K_with_part_of_the_scattering_W_per_m_K": {"the change of the bonds alone, as if the guest had no mass": 39.1}, "other_conductivities_W_per_m_K": {"at 200 K": {"pure": 77.1, "with_defects": 57.9}, "at 400 K": {"pure": 35.0, "with_defects": 29.0}, "at 600 K": {"pure": 21.8, "with_defects": 19.1}, "with boundaries that limit free paths to 20 nm, at 300 K": {"pure": 7.3, "with_defects": 5.75}, "with boundaries that limit free paths to 100 nm, at 300 K": {"pure": 16.0, "with_defects": 11.5}, "with boundaries that limit free paths to 1000 nm, at 300 K": {"pure": 30.3, "with_defects": 22.0}}, "below_which_half_of_the_heat_is_carried_by_relaxation_times_at_300_K": {"frequency_THz": {"pure": 1.4}, "free_path_nm": {"pure": 370}}, "mean_scattering_rates_of_phonons_at_300_K_per_ns": {"0.5 THz": {"by_the_defects": 0.0098, "by_their_bonds_alone": 0.0082, "in_the_pure_crystal": 0.77}, "1 THz": {"by_the_defects": 0.21, "by_their_bonds_alone": 0.17, "in_the_pure_crystal": 3.5}, "1.5 THz": {"by_the_defects": 2.2, "by_their_bonds_alone": 1.9, "in_the_pure_crystal": 12}, "2 THz": {"by_the_defects": 24, "by_their_bonds_alone": 24, "in_the_pure_crystal": 34}, "3 THz": {"by_the_defects": 70, "by_their_bonds_alone": 72, "in_the_pure_crystal": 80}, "4 THz": {"by_the_defects": 25, "by_their_bonds_alone": 19, "in_the_pure_crystal": 99}}}, "lowest_resonance": {"frequency_THz": 3.3}, "the_guest's_neighbours": [{"to": "4 Ge", "distance_Å": 2.62, "stretching_constant_eV_per_Å2": 3.5}, {"to": "6 Ge", "distance_Å": 2.9, "stretching_constant_eV_per_Å2": 1.5}], "principal_stiffnesses_against_moving_that_atom_alone_eV_per_Å2": {"Na": [5.9, 5.9, 5.9]}}}, "agreement": "At 300 K, 1e20 of these defects per cm³ lower the mean conductivity by 23% in r²SCAN, 23% in HSE06 and 21% in PBEsol. So the methods agree closely on the added resistivity, whose largest value is 1.14 times the smallest. The lowest resonance is at 3.8 THz in r²SCAN, 3.8 THz in HSE06 and 3.3 THz in PBEsol.", "structure": {"host": {"cell_in_Å": {"r²SCAN": {"a": 5.68}, "HSE06": {"a": 5.675}, "PBEsol": {"a": 5.701}}, "sites_in_r²SCAN": [["Ge", "8a", 0.125, 0.125, 0.125]], "origin_choice": 2, "starting_structure": "a measured one from the Crystallography Open Database"}, "the_guest's_place_in_r²SCAN_as_fractions_of_the_cell": [0.874, 0.374, 0.876], "nearby_atoms_in_r²SCAN_in_Å_from_the_guest_with_x_along_a_and_y_in_the_plane_of_a_and_b": [["Na", 0.0, 0.0, 0.0], ["Ge", 1.51, -1.5, 1.5], ["Ge", 1.51, 1.51, -1.51], ["Ge", -1.5, -1.5, -1.51], ["Ge", -1.5, 1.51, 1.5], ["Ge", 0.0, 0.01, 2.89], ["Ge", 0.01, -2.89, -0.01], ["Ge", -2.89, 0.01, 0.0], ["Ge", 2.9, 0.0, -0.01], ["Ge", 0.0, 2.9, 0.0], ["Ge", 0.01, 0.0, -2.9]]}, "notes": {"on all the methods": ["These values are for this defect alone, spread at random, with no clusters or precipitates. The higher concentrations may be far more than the crystal can dissolve.", "A charged defect comes with free carriers or with other defects that balance its charge, and their own scattering is left out, as is any heat that carriers conduct. For a shallow dopant, the free carriers can scatter more than the dopant does.", "Spin–orbit coupling is left out.", "In r²SCAN, the added resistivity at 1e20 per cm³ changes by 1.8% without the finest mesh of wavevectors, by relaxation times.", "The pure crystal's band gap closes, or nearly so, at Γ in PBEsol. The supercells' k-points avoid Γ, and have a gap.", "The pure crystal's own force constants and scattering rates were calculated once beforehand, in 178 core-hours, which the runs below leave out.", "VASP prints its BRMIX warning once in a charged cell's first, rough run, since that starts from neutral atoms' density. That one is harmless."]}, "run_times": ["r²SCAN relaxation in VASP, 3 runs (65 to 217 atoms): 378 to 2,173 s each on 32 vCPUs (AMD EPYC, Intel Xeon).", "r²SCAN relaxation in VASP (65 atoms): 230 s on 16 vCPUs (AMD EPYC).", "r²SCAN force constants in VASP (65 atoms): 815 s on 16 vCPUs (AMD EPYC).", "the change in the force constants, and the supercell's stability, 4 runs: 1 to 2 s each on 4 vCPUs (AMD EPYC).", "r²SCAN force constants in VASP, 3 runs (217 atoms): 1,076 to 1,651 s each on 32 vCPUs (AMD EPYC, Intel Xeon).", "the T-matrix, and the Boltzmann equation in phono3py, 3 runs: 288 to 405 s each on 16 vCPUs (AMD EPYC, Intel Xeon).", "the scattering's phase shifts, for any resonances, 3 runs: 75 to 91 s each on 16 vCPUs (AMD EPYC).", "HSE06 relaxation in VASP (65 atoms): 376 s on 16 vCPUs (Intel Xeon).", "HSE06 force constants in VASP (65 atoms): 2,778 s on 16 vCPUs (AMD EPYC).", "PBEsol relaxation in VASP (65 atoms): 67 s on 16 vCPUs (Intel Xeon).", "PBEsol force constants in VASP (65 atoms): 198 s on 16 vCPUs (AMD EPYC)."]}